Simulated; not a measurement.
{"formula": "BaFeSn2F8", "space_group": "P-1", "property": "relaxed structure and formation energy", "method": {"name": "r²SCAN+U (U = 2.5 eV on Fe)", "program": "dft", "known_error": "On oxides and halides with a U in our tests, it missed measured formation enthalpies by 0.03 eV per atom and volumes by 1% on average. Its competing phases and elements may have used one too. Put on one zero, their energies agreed within 0.13 meV per atom in nine of ten, but about one magnetic run in fifty ended in another state."}, "notes": ["A learned potential took the relaxation's first steps, and DFT finished it. No distortion of lower symmetry was looked for, except any that an order of spins or orbitals brings, so the crystal may be unstable against one.", "The values with spin–orbit coupling rest on a further run, with no atom moved and the spins started along c. All the others leave it out.", "The hull is built from a list of measured and predicted phases of these elements, in the same method. Most of those were relaxed by a learned potential and then loosely by DFT, which in a few left the potential's cell as it was.", "The energies of the metals with a U, and of O₂, F₂ and Cl₂, each have a shift that is fitted to measured formation enthalpies.", "In our tests on fluorides of Cr and Co, the method favoured the metal's higher valence by about 0.2 eV per metal atom, which bears on the energy above the hull.", "A label such as F1 counts that element's sites, in the structure's order.", "The formation energy is relative to bcc Ba, Fe's fitted energy, grey Sn and F₂'s fitted energy.", "Our list of phases has no other structure of this formula, so none was compared.", "In our tests on five chlorides and bromides, the gap in r²SCAN with a U was up to 1.5 eV too narrow. We have tested no fluoride, whose gap may be several eV too narrow.", "r²SCAN+U can choose the wrong magnetic order, or give one to a crystal that really has none."], "caution": "Some of these results are doubtful; see the notes after them.", "structure": {"cell": {"a": 4.797, "b": 5.232, "c": 7.884, "alpha": 90.58, "beta": 98.59, "gamma": 89.96}, "sites": [["Ba", "1a", 0, 0, 0], ["Fe", "1b", 0, 0, 0.5], ["Sn", "2i", 0.4357, 0.5241, 0.2642], ["F", "2i", 0.1882, 0.2357, 0.7153], ["F", "2i", 0.186, 0.1522, 0.3196], ["F", "2i", 0.3034, 0.6743, 0.5466], ["F", "2i", 0.435, 0.7513, 0.9097]], "relaxed_in": "r²SCAN+U (U = 2.5 eV on Fe)", "before_relaxation": {"source": "a calculated one from the Alexandria database", "space_group": "P-1", "cell": {"a": 4.95, "b": 5.366, "c": 7.935, "alpha": 90.33, "beta": 95.53, "gamma": 90.22}, "sites": [["Ba", "1a", 0, 0, 0], ["Fe", "1b", 0, 0, 0.5], ["Sn", "2i", 0.4569, 0.5194, 0.2674], ["F", "2i", 0.1612, 0.2402, 0.716], ["F", "2i", 0.1802, 0.1603, 0.3108], ["F", "2i", 0.305, 0.6991, 0.5486], ["F", "2i", 0.4241, 0.7422, 0.9253]]}}, "values": {"formation_energy_eV_per_atom": -2.835, "energy_above_hull_meV_per_atom": 80, "band_gap_eV": 2.92, "gap_is_direct": false, "least_direct_gap_eV": 2.97, "density_g_per_cm3": 4.94, "volume_Å3_per_atom": 16.3, "magnetic_order": "ferromagnetic", "kind_of_order_is_decided_in_this_method": false, "net_moment_μB_per_formula_unit": 4.0, "formation_energy_with_spin_orbit_eV_per_atom": -2.83, "band_gap_with_spin_orbit_eV": 2.92, "dimensions_of_bonding": 3, "is_polar": false, "nearest_neighbours_Å": {"Fe–F": 1.96, "Sn–F": 2.08, "Ba–F": 2.64}, "neighbours": {"Ba": "8 F at 2.64 to 2.99 Å", "Fe": "6 F (2 at 1.96, 2 at 2.17 and 2 at 2.24 Å) [FeF₆ octahedron, uneven bonds, angles 81 to 99°]", "Sn": "5 F at 2.08 to 2.52 Å", "F1 and F2": "1 Fe at 1.96 to 2.17 Å, 1 Sn at 2.18 to 2.36 Å (Fe–F–Sn 128 to 141°) and 1 Ba at 2.66 to 2.83 Å", "F3": "2 Sn at 2.08 and 2.52 Å and 1 Fe at 2.24 Å", "F4": "1 Sn at 2.13 Å and 2 Ba at 2.64 and 2.99 Å"}, "shortest_distances_of_other_pairs_Å": {"Sn–Sn": 3.69, "Ba–Sn": 3.7, "Fe–Sn": 3.88, "Ba–Fe": 3.94}, "lowest_mixture_of_other_formulas": [{"formula": "BaSnF4", "space_group": "P4/nmm", "share_of_atoms": 0.5, "formation_energy_eV_per_atom": -3.352, "structure_is_from": "the Materials Project"}, {"formula": "FeF2", "space_group": "P4_2/mnm", "share_of_atoms": 0.25, "formation_energy_eV_per_atom": -2.537, "structure_is_from": "the Materials Project"}, {"formula": "SnF2", "space_group": "Pbcn", "share_of_atoms": 0.25, "formation_energy_eV_per_atom": -2.42, "structure_is_from": "our own calculations"}], "energy_above_that_mixture_meV_per_atom": 80}, "notes_on_the_results": {"notes": ["Another state ties with parallel spins, which are shown by convention.", "The lowest orders that were compared lie within 1 meV per magnetic atom of each other, so in this method the crystal would order only below about 10 K, if at all, unless other pairs of spins couple more strongly.", "Through its 8 F, Ba shares edges with 2 Ba, 2 Fe and 2 Sn, and corners with 4 Sn. Through its 6 F, Fe shares edges with 2 Ba, and corners with 8 Sn. Through its 5 F, Sn shares edges with 1 Ba and 1 Sn, and corners with 2 Ba and 4 Fe.", "The SnF₂ in the mixture lies 4 meV per atom below a measured form, which is in space group C2/c (COD 1523455).", "The magnetic order is undecided, since the lowest states are too close to rank with confidence.", "The gap depends on the order: in r²SCAN+U and on the same k-points, another state, with opposed spins and no net moment, has a gap that is 0.07 eV wider.", "Occupations of the d shells' natural orbitals, out of 1 for each spin, with U = 2.5 eV on Fe: Fe, majority 1.00 × 4, 0.99 and minority 1.00, 0.10, 0.05, 0.03 × 2.", "The electrons with a U may settle in several states, and this is the lowest that a search found in this cell.", "The band gap is indirect, from the zone-boundary point k = (0.5, 0, −0.5) to Γ. Both edges of the gap belong to the minority spin. The least direct gap within one spin lies at Γ. Here k is in the reciprocal axes of the conventional cell."]}, "run_times": {"relaxation_and_ground_state": ["The learned potential PET-OMat, first guess at the structure, which DFT may not use (12 atoms): 8 s on 4 vCPUs (Intel Xeon).", "r²SCAN+U single point, 8 runs (12 atoms): from 11 s (24 k-points, spin-polarised, light settings) to 27 s (60 k-points, spin-polarised) on 4 vCPUs, summing to 2.5 min.", "r²SCAN+U single point, 9 runs (spin-polarised): from 10 s (24 atoms, 24 k-points, light settings) to 39 s (12 atoms, 192 k-points) on 16 vCPUs (AMD EPYC), summing to 2.9 min.", "r²SCAN+U search for the lowest filling of the orbitals, 2 runs (12 atoms, 12 k-points, spin-polarised, light settings): 14 to 22 s each on 4 vCPUs (AMD EPYC).", "r²SCAN+U relaxation, 2 runs (12 atoms, 48 k-points, spin-polarised): 17 s (2 steps) and 25 s (9 steps) on 16 vCPUs (AMD EPYC).", "r²SCAN+U single point with band energies, 3 runs (12 atoms, 192 k-points, spin-polarised): from 22 s (bands at 15 k-points) to 43 s (bands at 186 k-points) on 16 vCPUs (AMD EPYC), summing to 94 s.", "r²SCAN+U single point with band energies (12 atoms, 32 k-points, bands at 20 k-points, spin-polarised): 19 s on 4 vCPUs (AMD EPYC).", "r²SCAN+U+SOC single point with band energies (12 atoms, 32 k-points, bands at 20 k-points): 68 s on 16 vCPUs (AMD EPYC).", "Together these used 1.9 vCPU-hours."]}}